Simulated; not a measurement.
{"formula": "PdPb2", "space_group": "I4/mcm", "property": "sound speeds, the Debye temperature, and rough estimates of the thermal conductivity", "method": {"name": "Christoffel's equation for sound, starting from the crystal as relaxed in optB86b-vdW", "program": "VASP 6.6.1", "run_in": "optB86b-vdW", "by_quantity": ["Debye temperature, longitudinal speed of sound, transverse speed of sound: optB86b-vdW, from the elastic constants"], "in_general": "The elastic constants, from strained cells in the ground state's own method, give the speeds and the Debye temperature. Cahill's model gives the conductivity of a glass, and Slack's formula a rough one for the crystal, with no scattering calculated and the anharmonicity guessed from Poisson's ratio. In our test on 51 measured crystals, with r²SCAN's elastic constants, Slack's was typically off by a factor of 2.6, either way. The ground state's own program gives the stresses. Our own scripts fit the elastic constants to them, and apply the published formulas."}, "structure": {"cell": {"a": 6.944, "c": 5.869}, "sites": [["Pd", "4a", 0, 0, 0.25], ["Pb", "8h", 0.1625, 0.6625, 0]], "relaxed_in": "optB86b-vdW", "starting_structure": "a measured one from the Crystallography Open Database"}, "values": {"longitudinal_sound_speed_of_a_polycrystal_in_km/s": 2.86, "shear_sound_speed_of_a_polycrystal_in_km/s": 1.27, "Debye_mean_of_the_sound_speeds_in_km/s": 1.42, "highest_sound_speed_in_any_direction_in_km/s": 3.0, "lowest_sound_speed_in_any_direction_in_km/s": 1.05, "acoustic_impedance_of_a_polycrystal_in_MRayl": 35.0, "Debye_temperature_from_the_elastic_constants_in_K": 148, "least_lattice_thermal_conductivity_at_300_K_by_Cahill's_model_in_W/(m_K)": 0.36, "lattice_thermal_conductivity_at_300_K_by_Slack's_formula_in_W/(m_K)": null}, "notes_on_the_results": {"notes": ["Sound, from the elastic constants by VASP's optB86b-vdW: in a polycrystal 2.86 km/s lengthwise and 1.27 in shear, from a bulk modulus of 74.0 GPa, a shear modulus of 19.7 GPa and a density of 12.22 g/cm³. Its acoustic impedance is 35.0 MRayl.", "The three waves' speeds in km/s are 3.00, 1.38 and 1.05 along a; 2.97, 1.05 and 1.05 along c. Over all directions they range from 1.05 to 3.00.", "Debye temperature: 148 K, from a mean speed of 1.42 km/s, which is over the single crystal's directions and weights the slowest waves most.", "Cahill's model gives 0.36 W/(m K) at 300 K for the conductivity that its lattice would have as a glass, which is roughly the least that it could have.", "In optB86b-vdW it is a metal, whose electrons carry and scatter heat, so Slack's estimate is left out."]}, "run_times": {"this_calculation": ["The learned potential PET-OMat, finite-difference Hessian to precondition DFT's relaxation, 4 runs (6 atoms): 8 to 9 s each on 4 vCPUs (Intel Xeon), summing to 33 s.", "VASP, optB86b-vdW relaxation in a fixed cell for the elastic constants, 4 runs (6 atoms, 12×12×12 k-mesh): from 8.6 min (3 steps) to 36 min (4 steps) on 16 vCPUs (AMD EPYC), summing to 77 min.", "Together these used 21 vCPU-hours."]}}